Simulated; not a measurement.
{"formula": "Ca2Au2Ga3", "space_group": "C2/m", "property": "orbital make-up of the electronic states", "method": {"name": "r²SCAN, with Löwdin's projections of the states", "program": "our DFT code", "known_error": "In our tests on 61 crystals, our DFT code and VASP agreed within 0.05 eV on a centre and 1 point on a share nine times in ten, but another choice of orbitals often changes a share by 10 to 60% of itself, and typically moves a centre by 0.1 eV, or by 0.3 for an early metal's d and 0.7 for a metal's p."}, "notes": ["Our DFT code projects the states on free atoms' orbitals, made orthogonal by Löwdin's method, and our own script averages over energy, so counts and shares are approximate.", "A shell's centre is the mean energy of the middle 80% of its filled states, over all its element's atoms, and its marks are the means around their 10% and 90% points. Its count includes its share of the bonds, so a formally empty shell has one too.", "Energies are from the Fermi level, and states are counted down to −12 eV, or −17 for Ga 4s and Ga 4p. A shell may have gaps between its marks, so its centre is a mean and needn't be a level. Weight in a distant band can pull a mark far out, and the centre too.", "Densities of states are of both spins, and are converged to about 5%, except beside narrow peaks and in dips. Those at the Fermi level are averaged over about 0.1 eV, so beside a steep edge they take in its tail.", "The rest of the states lies in shells that aren't named, such as most elements' outer s, or in no orbital, as between the atoms. Most metals' empty p shells aren't projected on, so their neighbours' counts and shares take in part of that weight.", "The empty d shell of Ca is projected on for the shares, and not for the counts.", "The d shell of Ca is wide enough to take in part of the neighbours' states, so its weight at the Fermi level can be too high.", "These states are calculated without spin–orbit coupling, which would split Au 5d."], "structure": {"cell": {"a": 10.537, "b": 4.407, "c": 6.823, "beta": 114.81}, "sites": [["Ca", "4i", 0.3474, 0, 0.2244], ["Au", "4i", 0.3587, 0, 0.7622], ["Ga", "2a", 0, 0, 0], ["Ga", "4i", 0.1029, 0, 0.4328]], "relaxed_in": "r²SCAN", "starting_structure": "a calculated one from the Alexandria database"}, "values": {"filled_shells": {"Au 5d": {"electrons_per_atom": 9.6, "centre_eV": -5.14, "lower_mark_eV": -6.0, "upper_mark_eV": -4.0}, "Ga 4s": {"electrons_per_atom": 1.3, "centre_eV": -6.43, "lower_mark_eV": -9.3, "upper_mark_eV": -1.7}, "Ga 4p": {"electrons_per_atom": 2.6, "centre_eV": -3.05, "lower_mark_eV": -7.1, "upper_mark_eV": -0.4}}, "states_at_the_fermi_level_per_eV_per_atom": 0.42, "mean_states_per_eV_per_atom_in_ranges_from_the_fermi_level": {"−1.5 to 0 eV": 0.41, "−0.3 to 0 eV": 0.41, "0 to 0.3 eV": 0.49, "0 to 1.5 eV": 0.37}, "shares_at_the_fermi_level_percent": {"Ga 4p": 46, "Ca 3d": 29, "Au 5d": 6, "Ga 4s": 5, "the rest": 14}, "states_at_the_fermi_level_per_eV_per_atom_of_its_element": {"Ca 3d": 0.43, "Au 5d": 0.088, "Ga 4s": 0.052, "Ga 4p": 0.45}}, "ground_state": {"method": "r²SCAN", "program": "our DFT code", "energy_above_hull_meV_per_atom": 97, "magnetic_order": "none"}, "notes_on_the_results": {"notes": ["Within 1.5 eV of the Fermi level the density of states, per eV and atom and averaged over about 0.1 eV, is highest (0.52) at +0.20 eV. Within 1.5 eV of the Fermi level it is lowest (0.29) at +0.75 eV."]}, "run_times": {"this_property": ["Our DFT code, r²SCAN single point with density of states, 2 runs (7 atoms, 486 k-points, 2,816-point k-mesh for the density of states): 23 to 35 s each on 16 vCPUs.", "Of these, the runs added for the analysis of the shells (methods run: r²SCAN) used 9.3 vCPU-minutes.", "Of these, the runs added for the analysis of the Fermi level (methods run: r²SCAN) used 6.1 vCPU-minutes.", "A calculation may also rest on runs that weren't added for it."]}}